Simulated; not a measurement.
{"formula": "Sr2HgF6", "space_group": "Immm", "property": "effective masses", "method": {"name": "r²SCAN without spin–orbit coupling or phonons, as the bare bands' conductivity masses, averaged over each edge's carriers at 300 K", "program": "The DFT code and BoltzTraP2 26.3.1", "known_error": "We have no test on bands as narrow as its holes', whose masses depend strongly on the functional, and whose real carriers often hop as small polarons, while in our tests the electrons' masses of 12 semiconductors were 8% off HSE06's."}, "notes": ["A carrier's mass is the harmonic mean over directions.", "The distance to the next band is the least at one k-point, among the states within 0.1 eV of the edge.", "Spin–orbit coupling on its heavy atoms can change the masses markedly.", "Values are capped at 50 mₑ. A heavier mass is only rough, and the interpolation's noise can make it far too light.", "Coordinates of k are in the reciprocal axes of the conventional cell.", "The remaining notes are on the crystal's structure and ground state.", "The gap of a halide in r²SCAN is typically 25 to 35% too narrow, by our tests.", "With spin–orbit coupling a gap in r²SCAN is usually too narrow, so it needn't be nearer the real one than the gap without."], "structure": {"cell": {"a": 4.045, "b": 5.708, "c": 12.101}, "sites": [["Sr", "4i", 0, 0, 0.3347], ["Hg", "2a", 0, 0, 0], ["F", "4h", 0, 0.2587, 0.5], ["F", "8l", 0, 0.2456, 0.1634]], "relaxed_in": "r²SCAN", "starting_structure": "a calculated one from the Alexandria database"}, "values": {"electron_mass_mₑ": 0.76, "electron_masses_by_direction_mₑ": {"along a": 0.65, "along b": 0.76, "along c": 0.89}, "electron_density_of_states_mass_mₑ": 0.74, "effective_density_of_conduction_states_at_300_K_per_cm3": 1.6e+19, "conduction_bottom_at": "Γ", "distance_to_the_next_conduction_band_eV": 4.73, "hole_mass_mₑ": 4.0, "hole_masses_by_direction_mₑ": {"along a": 1.8, "along b": 5.8, "along c": "over 50"}, "hole_density_of_states_mass_mₑ": 6.8, "effective_density_of_valence_states_at_300_K_per_cm3": 4.4e+20, "valence_top_at": "zone-boundary point k = (0, 0, 1)", "distance_to_the_next_valence_band_eV": 0.08}, "ground_state": {"method": "r²SCAN", "program": "dft", "energy_above_hull_meV_per_atom": 7, "magnetic_order": "none"}, "notes_on_the_results": {"notes": ["Holes, whose edge lies at the zone-boundary point k = (0, 0, 1): 1.76 mₑ along a, 5.77 along b and 430 along c, with a harmonic mean of 4.04. Their density-of-states mass, with all bands and valleys, is 6.76 mₑ. At the edge's own wavevector, the next band lies 0.16 eV lower. Among the states within 0.1 eV of the edge, that vertical distance falls to about 0.08 eV."]}, "run_times": {"this_property": ["r²SCAN single point with band energies, 2 runs (9 atoms, 64 k-points): 9 s (bands at 81 k-points) and 13 s (bands at 77 k-points) on 4 vCPUs.", "r²SCAN single point with band energies, 3 runs (9 atoms, 64 k-points): from 7 s to 12 s (both of those: bands at 320 k-points) on 16 vCPUs (AMD EPYC), summing to 29 s.", "BoltzTraP2, band interpolation and Boltzmann transport (9 atoms, 4 bands, 407 irreducible k-points): 7 s on 4 vCPUs (Intel Xeon).", "Together these used 9.7 vCPU-minutes."]}}